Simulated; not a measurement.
{"formula": "La5Si3O13", "space_group": "P6_3/m", "property": "vacancy", "of": {"defect": "La vacancy", "charge": 0}, "method": {"name": "r²SCAN supercell, relaxed in a fixed cell", "program": "dft", "known_error": "In 25 pure metals the vacancy's energy was 0.3 eV from the measured one on average and up to 1.1 eV off, and five vacancies other than O's in compounds with a gap were 0.2 to 1.1 eV too low; no alloy or metallic compound was checked, and of magnetic compounds only two oxides, whose O vacancies were 0.3 and 0.9 eV too high."}, "notes": ["Only the neutral defect was calculated, though in a crystal with a gap a charged one may cost less.", "An element's sites are numbered in the order in which the structure lists them.", "The remaining notes are on the crystal's structure and ground state.", "r²SCAN can choose the wrong magnetic order, or give one to a crystal that really has none."], "caution": "The crystal's structure or ground state is in some doubt; see the notes after the results.", "values": {"formation_energy_with_its_atom_put_in_its_element_eV": null, "element_as": null, "change_of_net_moment_muB": null}, "structure": {"cell": {"a": 9.787, "c": 7.215}, "sites": [["La", "4f", "1/3", "2/3", 0.0085], ["La", "6h", 0.0118, 0.2435, 0.25], ["Si", "6h", 0.4, 0.3676, 0.25], ["O", "2a", 0, 0, 0.25], ["O", "6h", 0.1585, 0.6822, 0.25], ["O", "6h", 0.5298, 0.122, 0.25], ["O", "12i", 0.093, 0.344, 0.5693]], "relaxed_in": "r²SCAN", "starting_structure": "a calculated one from the Materials Project"}, "ground_state": {"method": "r²SCAN", "program": "dft", "energy_above_hull_meV_per_atom": 49, "magnetic_order": "antiferromagnetic"}, "notes_on_the_results": {"notes": ["Its energy isn't settled. Of the 87 atoms over 5.1 Å away, it moves 1 by more than the 0.5 Å that is allowed. The largest such move is O's 0.64 Å, so the supercell may be too small for it, or the crystal unstable. The crystal itself has a lower form, into which the defect lets it relax. With the atom put back, the supercell of 126 atoms relaxes to 13 meV per atom under the crystal, or 1.61 eV in all. There O has moved furthest, by 1.28 Å, and to within 0.1 Å the space group is P1. In a supercell of 126 atoms that repeats every 12.2 Å, the calculation gave 0.11 eV for the vacancy on La1, against double hcp La (space group P6_3/mmc). That is after 0.11 eV was taken off, by an estimate, for electrons or holes that crowd the bands. The vacancy is set against the supercell relaxed without it, which lies 1.61 eV under the undistorted crystal. The cell's net moment changed by 1.00 μB. A lone vacancy's energy in this crystal may be very different, so nothing here counts as a value. A learned potential (PET-OMat) gave DFT its first guess. Seven further starting structures for DFT, on one of the sites, had a new bond between two of the vacancy's anions, or one anion moved into the empty site. One of the second kind gave the lowest form. Its lead over the other forms may include the crystal's own gain. Such a starting structure might lower another site too.", "The remaining notes are on the crystal's structure and ground state.", "In r²SCAN, a gap as narrow as this crystal's is often half the real one, or less."]}, "run_times": {"this_property": ["The learned potential PET-OMat, relaxations of a supercell with a vacancy (125 atoms, 2 defect positions): 3.3 min on 16 vCPUs (AMD EPYC).", "r²SCAN relaxation in a fixed cell, 15 runs (2×2×2 k-mesh, spin-polarised): from 4.6 min (125 atoms, 9 steps) to 33 min (126 atoms, 25 steps) on 16 vCPUs (AMD EPYC), summing to 4.3 h.", "r²SCAN single point, 13 runs (spin-polarised): from 52 s (125 atoms, 2×2×2 k-mesh) to 18 min (126 atoms, 3×3×3 k-mesh) on 16 vCPUs (AMD EPYC), summing to 45 min.", "r²SCAN single point, 2 runs (42 atoms, spin-polarised): 54 s (24 k-points) and 1.9 min (81 k-points) on 4 vCPUs.", "Together these used 82 vCPU-hours.", "Its runs, timed or not, include those on the perfect crystal, but not any shared ones behind its element's energy."]}}